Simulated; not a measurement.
{"formula": "Rb2H(BH4)", "space_group": "Imm2", "property": "band gap", "method": {"name": "HSE06, without phonons or spin–orbit coupling, but for the values that name the coupling", "program": "dft", "known_error": "In our tests on crystals other than halides to which it gave 4 to 6 eV, HSE06 missed 14 measured band gaps by 0.4 eV on average, nearly always too narrow, and 28 edges of absorption by as much, either way."}, "notes": ["Coordinates of k are in the reciprocal axes of the conventional cell."], "values": {"band_gap_eV": 4.84, "gap_type": "direct", "valence_top_at": "zone-boundary point k = (0, 0.5, 0.5)", "conduction_bottom_at": "zone-boundary point k = (0, 0.5, 0.5)", "least_direct_gap_eV": 4.84, "band_gap_with_spin_orbit_eV": 4.84}, "structure": {"cell": {"a": 5.073, "b": 8.016, "c": 6.33}, "sites": [["Rb", "4d", 0, 0.229, 0], ["B", "2a", 0, 0, 0.4353], ["H", "2b", 0, 0.5, 0.3698], ["H", "4c", 0.1965, 0, 0.322], ["H", "4d", 0, 0.1247, 0.5452]], "relaxed_in": "r²SCAN", "starting_structure": "a calculated one from the Alexandria database"}, "ground_state": {"method": "r²SCAN", "program": "dft", "energy_above_hull_meV_per_atom": 42, "band_gap_eV": 4.25, "magnetic_order": "none"}, "notes_on_the_results": {"notes": ["The valence bands are as high at the zone-boundary point k = (0.5, 0.5, 0), to within 0.01 eV.", "Spin–orbit coupling doesn't change the gap in r²SCAN on this structure, and so is taken not to change HSE06's."]}, "run_times": {"this_property": ["HSE06 single point with band energies (8 atoms, 45 k-points, bands at 9 k-points): 5 s on 16 vCPUs (Intel Xeon).", "r²SCAN+SOC single point with band energies (8 atoms, 72 k-points, with a search for the band edges over many further k-points): 10 s on 16 vCPUs (Intel Xeon).", "Together these used 4.0 vCPU-minutes.", "Of these, the runs added for a study of the band edges with spin–orbit coupling (methods run: r²SCAN+SOC) used 2.7 vCPU-minutes.", "A calculation may also rest on runs that weren't added for it."]}}